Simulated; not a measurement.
{"formula": "K2Zn2Si8O19", "space_group": "C2", "property": "relaxed structure and formation energy", "method": {"name": "r²SCAN", "program": "dft", "known_error": "On oxides and halides in our tests, it missed measured formation enthalpies by 0.07 eV per atom and volumes by 1% on average. Its competing phases and elements may have used any of our builds. Put on one zero, their energies agreed within 0.13 meV per atom in nine of ten, but about one magnetic run in fifty ended in another state."}, "notes": ["A learned potential took the relaxation's first steps, and DFT finished it. No distortion of lower symmetry was looked for, except any that an order of spins or orbitals brings, so the crystal may be unstable against one.", "The hull is built from a list of measured and predicted phases of these elements, in the same method. Most of those were relaxed by a learned potential and then loosely by DFT, which in a few left the potential's cell as it was.", "A label such as Si1 counts that element's sites, in the structure's order.", "The formation energy is relative to bcc K, hcp Zn, diamond Si and O₂ molecules.", "Our list of phases has no other structure of this formula, so none was compared.", "The gap in r²SCAN is typically 20 to 30% too narrow, by our tests."], "structure": {"cell": {"a": 13.776, "b": 5.075, "c": 12.457, "beta": 107.15}, "sites": [["K", "4c", 0.123, 0, 0.1475], ["Zn", "4c", 0.1997, 0.037, 0.9115], ["Si", "4c", 0.0029, 0.6689, 0.6667], ["Si", "4c", 0.073, 0.5286, 0.9246], ["Si", "4c", 0.1255, 0.18, 0.4263], ["Si", "4c", 0.2051, 0.9453, 0.6601], ["O", "2a", 0, 0.6294, 0], ["O", "4c", 0.0138, 0.6412, 0.7988], ["O", "4c", 0.0345, 0.3933, 0.3963], ["O", "4c", 0.0822, 0.8937, 0.3789], ["O", "4c", 0.0824, 0.2159, 0.9288], ["O", "4c", 0.1075, 0.7524, 0.6447], ["O", "4c", 0.1771, 0.1647, 0.5601], ["O", "4c", 0.1821, 0.6781, 0.9661], ["O", "4c", 0.2061, 0.2558, 0.3603], ["O", "4c", 0.244, 0.072, 0.7816]], "relaxed_in": "r²SCAN", "before_relaxation": {"source": "a calculated one from the Materials Project", "space_group": "C2", "cell": {"a": 13.985, "b": 5.165, "c": 12.578, "beta": 107.22}, "sites": [["K", "4c", 0.123, 0, 0.1487], ["Zn", "4c", 0.1995, 0.036, 0.9113], ["Si", "4c", 0.0023, 0.6766, 0.6673], ["Si", "4c", 0.073, 0.5282, 0.9246], ["Si", "4c", 0.1259, 0.1871, 0.4267], ["Si", "4c", 0.204, 0.9409, 0.6595], ["O", "2a", 0, 0.6264, 0], ["O", "4c", 0.0134, 0.6411, 0.7991], ["O", "4c", 0.0403, 0.4113, 0.3994], ["O", "4c", 0.0778, 0.9114, 0.3741], ["O", "4c", 0.083, 0.218, 0.9284], ["O", "4c", 0.1074, 0.7489, 0.6454], ["O", "4c", 0.1748, 0.1607, 0.5604], ["O", "4c", 0.1813, 0.6784, 0.9665], ["O", "4c", 0.2089, 0.2529, 0.3634], ["O", "4c", 0.2446, 0.0656, 0.7811]]}}, "values": {"formation_energy_eV_per_atom": -2.788, "energy_above_hull_meV_per_atom": 0, "cohesive_energy_eV_per_atom": 5.88, "band_gap_eV": 4.92, "gap_is_direct": false, "least_direct_gap_eV": 5.07, "density_g_per_cm3": 2.94, "volume_Å3_per_atom": 13.42, "magnetic_order": "none", "dimensions_of_bonding": 3, "is_polar": true, "nearest_neighbours_Å": {"Si–O": 1.59, "Zn–O": 1.9, "K–O": 2.81}, "neighbours": {"K": "10 O at 2.81 to 3.50 Å and 1 Zn at 3.41 Å [2 more O at 3.82 to 3.92 Å]", "Zn": "4 O at 1.90 to 2.01 Å [ZnO₄ tetrahedron, angles 102 to 123°]", "Si1, Si2, Si3 and Si4": "4 O at 1.59 to 1.65 Å [SiO₄ tetrahedron, angles 103 to 113°]", "O1": "2 Si at 1.65 Å (144° apart) and 2 K at 2.82 Å", "O2, O4 and O9": "2 Si at 1.61 to 1.64 Å (151 to 156° apart) and 1 K at 2.84 to 3.14 Å", "O3, O6 and O7": "2 Si at 1.60 to 1.63 Å (139 to 153° apart)", "O5": "1 Si at 1.59 Å, 1 Zn at 1.92 Å (Si–O–Zn 122°) and 2 K at 2.84 and 2.92 Å", "O8": "1 Si at 1.63 Å, 2 Zn at 1.98 and 2.01 Å and 2 K at 3.09 and 3.50 Å", "O10": "1 Si at 1.59 Å, 1 Zn at 1.90 Å (Si–O–Zn 132°) and 2 K at 2.81 and 3.41 Å"}, "shortest_distances_of_other_pairs_Å": {"Si–Si": 3.04, "Zn–Si": 3.08, "Zn–Zn": 3.38, "K–Si": 3.52}, "lowest_mixture_of_other_formulas": [{"formula": "K2ZnSi4O10", "space_group": "P2_12_12_1", "share_of_atoms": 0.548, "formation_energy_eV_per_atom": -2.751, "structure_is_from": "the Materials Project"}, {"formula": "SiO2", "space_group": "P3_221", "share_of_atoms": 0.339, "formation_energy_eV_per_atom": -3.021, "structure_is_from": "the Materials Project"}, {"formula": "Zn2SiO4", "space_group": "R-3", "share_of_atoms": 0.113, "formation_energy_eV_per_atom": -2.263, "structure_is_from": "the Materials Project"}], "energy_above_that_mixture_meV_per_atom": -1}, "notes_on_the_results": {"notes": ["Through its 4 O, Zn shares corners with 2 Zn (Zn–O–Zn 116°) and 4 Si. Through their 4 O, Si1 and Si3 each share corners with 4 Si (Si–O–Si 139 to 156°). Through its 4 O, Si2 shares corners with 3 Zn and 2 Si (Si–O–Si 144 to 151°). Through its 4 O, Si4 shares corners with 1 Zn and 3 Si (Si–O–Si 139 to 153°). That count leaves out K.", "The relaxed crystal is itself among the listed phases, one from the Materials Project, and the Materials Project or the COD lists a sample in its space group.", "No moments survive from a start with parallel spins.", "The band gap is indirect, from a point near k = (1, 0.33, 0) to Γ. The least direct gap lies at Γ. Here k is in the reciprocal axes of the conventional cell."]}, "run_times": {"relaxation_and_ground_state": ["The learned potential PET-MAD, first guess at the structure, which DFT may not use (31 atoms): 76 s on 4 vCPUs (AMD EPYC).", "r²SCAN single point, 2 runs (31 atoms): 17 s (30 k-points, spin-polarised) and 21 s (120 k-points) on 16 vCPUs (AMD EPYC).", "r²SCAN relaxation (31 atoms, 30 k-points, 5 steps): 18 s on 16 vCPUs (AMD EPYC).", "r²SCAN single point with band energies, 2 runs (31 atoms, 30 k-points): 12 s (bands at 14 k-points) and 21 s (bands at 51 k-points) on 16 vCPUs (AMD EPYC).", "Together these used 29 vCPU-minutes."]}}